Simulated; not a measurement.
{"film": "amorphous In–Zn oxide (In:Zn = 5:1)", "defect": "one added H", "method": "Plane-wave PAW DFT in VASP 6.6.1, with the potentials In_d, Ga_d_GW, Zn, O and H, at 450 eV, in a periodic amorphous cell of about 72 metal atoms, made self-consistent at the one k-point (¼, ¼, ¼). Each run begins with a rough one in PBEsol, which in a charged cell gives a BRMIX warning, as it starts from neutral atoms. Every run is a single point at a structure that r²SCAN relaxed in our DFT code, in a cell that a learned potential had quenched. A defect's structure is a minimum from a search about one site. It needn't be the lowest there, nor its charge the stable one. The cell has one defect for about 100 O, and a uniform background cancels any charge. Its O are matched to the perfect film's by the least movement, which also names any vacant site, and a distance from the defect is from the nearest of that site and its H. r²SCAN and LAK are meta-GGAs, and HSE06 is a screened hybrid. A quadrupole coupling, as NMR sees it, is C_Q = eQV_zz/h, where V_zz is the largest principal value in size of the electric field gradient at the nucleus, with the atoms at rest and no spin. η is that tensor's asymmetry, from 0 to 1, and near 1 the sign of C_Q means little. Q is 2.85783 for ²H, −25.58 for ¹⁷O, 772 for ¹¹⁵In, 107 for ⁷¹Ga and 122 for ⁶⁷Zn, in mb (Pyykkö, Mol. Phys. 116, 1328, 2018), the last good to 8%. The cores are frozen, so their polarisation is left out. The atoms described are any H, any hydroxyl's O, the nearest metal to any H on metal and, where electrons are trapped, the nearby metal or pair of metals whose spheres gain most s electrons in r²SCAN. Beside an H, those must also match the metals that hold the electrons in our DFT code. If that leaves no O or no metal, the most changed one is added, which is that within 4 Å whose 1s level the defect moves most, up or down. In, Ga and Zn count as bonded to O within 2.65, 2.35 and 2.5 Å, and to H within 2.45, 2.2 and 2.25, and H to O within 1.3.", "film's_making": "The film is modelled by 7 cubic, periodic and stoichiometric cells of 174 atoms, with no surface and no hydrogen of their own. A learned potential cooled each from a melt, at 30 K/ps from 1,900 to 700 K, at no pressure. Most compositions were cooled more slowly, but those like this one then tend to crystallise. 1 more of this film's cells was dropped for beginning to crystallise. r²SCAN relaxed the cells to zero pressure, though a cube keeps a shear stress of about 1 GPa, and aged them: it put a vacancy (neutral, and +2) or a proton at each O, or a hydride beside each metal atom, relaxed, undid that and relaxed again, and kept any form that was over 0.04 eV lower with no O–O or metal–metal bond. A wider search can still find lower ones. A sputtered or ALD film isn't made so, and its structure may differ.", "known_errors": "Against PySCF's r²SCAN with all electrons in 11 small molecules, the gradients at In, Ga and Zn were on average 10 to 12% too small with the usual potentials, and 2 to 4% with semicore ones, which free the next s and p shells. With either they were about 4% too small at O, and 3% too large at H. In four cells of amorphous InGaZnO₄, semicore potentials raised In's by 10%, Ga's by 9% and Zn's by 4%. No value here is corrected for that. In five defects' cells with the usual potentials, a cutoff of 600 eV or four k-points moved an element's in r²SCAN by under 1% on average. No larger cell was tried, and no second code has repeated a film.", "lab_check": "Against seven measured couplings of Zn, Ga and O in crystalline oxides and hydroxides, r²SCAN's median miss was 20%, which misses our bar of 15%, LAK's 20% and HSE06's 18%. r²SCAN's were 20 to 26% too small at three Ga, 43% at the one Zn, and up to 17% too large at three O. With semicore potentials, which we tried afterwards, its median miss was 18%. We found none at In or H, or in a film.", "series": "Quadrupole couplings: added H atoms in amorphous In–Zn oxide (In:Zn = 5:1)", "cell": {"name": "cell 3, site 139", "atoms_with_no_defect": "In60 Zn12 O102", "side_Å": 13.24, "film's_density_g/cm³": 6.63}, "charge": "−1", "hydrogen_is": "H on metal", "atoms_within_4_Å_of_the_defect_or_described_below,_by_their_numbers_in_this_cell,_xyz_in_Å": "H 174: 0.00 0.00 0.00; In 5: -0.08 1.72 -0.76; In 48: 0.50 0.28 1.90; O 98: 2.34 0.45 0.38; O 143: -1.57 -0.32 1.90; O 80: -1.10 0.66 -2.18; O 166: -0.56 2.20 1.38; In 50: 2.31 -0.59 -1.57; O 96: 1.68 -2.37 -0.70; O 156: 1.81 1.42 -1.91; Zn 64: -2.85 -1.10 0.58; O 167: 1.12 -1.83 2.49; Zn 65: -2.03 -0.96 -2.61; Zn 68: -2.46 1.69 2.00; O 147: -2.82 -2.01 -1.21; In 47: 0.10 -3.43 -1.64; O 139: -0.39 -2.15 -3.27; O 144: 2.39 0.71 3.05; O 107: -0.03 3.48 -1.93; In 42: 2.38 -2.98 1.18", "about_this_form": ["This form came from a search for H on metal, which usually isn't the lowest at this charge: in r²SCAN a hydroxyl beside a metal–metal bond is often lower."], "nuclei": [{"nucleus": "²H of atom 174", "is": "an H on metal", "neighbours_(and_how_many_O_each_metal_has)": "In at 1.89 Å (4 O), In at 1.98 Å (6 O); nearest O at 2.41 and 2.48 Å", "C_Q_MHz": {"r²SCAN": 0.032, "LAK": 0.034, "HSE06": 0.033}, "η": {"r²SCAN": 0.82, "LAK": 0.81, "HSE06": 0.83}}, {"nucleus": "¹⁷O of atom 80", "is": "the most changed O within 4 Å", "neighbours_(and_how_many_O_each_metal_has)": "Zn at 1.92 Å (4 O), In at 2.04 Å (4 O), In at 2.04 Å (5 O)", "from_the_defect_Å": 2.53, "in_the_perfect_film": "Zn at 2.07 Å (4 O), In at 2.20 Å (5 O), In at 2.21 Å (6 O), In at 2.27 Å (5 O)", "moved_from_there_Å": 0.76, "in_the_perfect_film_in_r²SCAN": {"C_Q_MHz": 2.56, "η": 0.85}, "C_Q_MHz": {"r²SCAN": 4.85, "LAK": 4.41, "HSE06": 5.13}, "η": {"r²SCAN": 0.33, "LAK": 0.31, "HSE06": 0.33}}, {"nucleus": "¹¹⁵In of atom 5", "is": "the nearest metal to an H on metal", "neighbours": "O at 2.04, 2.11, 2.23 and 2.25 Å; H at 1.89 Å; nearest metal In at 3.08 Å", "from_the_defect_Å": 1.89, "in_the_perfect_film": "O at 2.09, 2.17, 2.21, 2.23, 2.29 and 2.35 Å; nearest metal In at 3.05 Å", "moved_from_there_Å": 0.48, "in_the_perfect_film_in_r²SCAN": {"C_Q_MHz": 195, "η": 0.74}, "C_Q_MHz": {"r²SCAN": 281, "LAK": 280, "HSE06": 297}, "η": {"r²SCAN": 0.53, "LAK": 0.55, "HSE06": 0.53}}], "other_atoms_within_4_Å": {"columns": "the atom (and its neighbours), its distance from the defect in Å, C_Q in MHz in the perfect film in r²SCAN, the same here in r²SCAN, LAK and HSE06, and η here in r²SCAN", "rows": ["In 48 (6 O and 1 H, was 6 O) 1.98 200 -166 -163 -175 0.73", "O 98 (In4) 2.41 2.63 0.88 0.89 0.90 0.91", "O 143 (In2Zn2) 2.48 3.38 2.58 2.38 2.72 0.57", "O 166 (In2Zn2) 2.66 -2.58 -1.88 -1.86 -1.92 0.70", "In 50 (5 O) 2.86 327 275 272 289 0.55", "O 96 (In3) 2.98 5.08 5.33 4.91 5.62 0.27", "O 156 (In4) 2.99 2.62 -2.20 -2.09 -2.31 0.64", "Zn 64 (4 O) 3.11 -21.8 -21.6 -22.0 -22.7 0.94", "O 167 (In4) 3.29 2.54 2.70 2.50 2.90 0.22", "Zn 65 (4 O) 3.44 -18.3 -21.1 -21.5 -22.0 0.27", "Zn 68 (5 O) 3.59 12.6 11.7 11.9 11.7 0.63", "O 147 (InZn3) 3.67 2.03 1.90 1.76 2.01 0.76", "In 47 (5 O) 3.80 246 201 198 213 0.43", "O 139 (In3Zn) 3.93 -1.97 -2.46 -2.32 -2.63 0.64", "O 144 (In3Zn, was In2Zn) 3.94 2.77 0.98 1.01 0.95 0.80", "O 107 (In2Zn) 3.98 3.60 2.83 2.68 2.97 0.77", "In 42 (5 O) 3.99 -126 144 142 149 0.92"]}, "run_times": ["r²SCAN ground state, with core levels and field gradients, in VASP, 2 runs (174 to 175 atoms): 604 to 610 s each on 16 vCPUs (AMD EPYC).", "LAK ground state, with core levels and field gradients, in VASP (175 atoms): 881 s on 16 vCPUs (AMD EPYC).", "HSE06 ground state, with core levels and field gradients, in VASP (175 atoms): 2,913 s on 16 vCPUs (AMD EPYC)."]}